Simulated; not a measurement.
{"formula": "Ba2PbYbO6", "space_group": "P-1", "property": "magnetic ground state among collinear orders", "method": {"name": "r²SCAN", "program": "dft", "known_error": "On compounds of Ce, Yb and the actinides in our tests, it told rightly whether a magnet has a net moment or is an antiferromagnet in 29 of 41, and gave moments to 30 of 43 that have no magnetic order. Its competing phases and elements may have used any of our builds. Put on one zero, their energies agreed within 0.13 meV per atom in nine of ten, but about one magnetic run in fifty ended in another state."}, "notes": ["The moments are spins alone, and a site's is that within a sphere whose radius is about 0.4 of its atom's shortest bond.", "A label such as O1 counts that element's sites, in the structure's order.", "The values with spin–orbit coupling rest on a further run, with no atom moved and the spins started along c. All the others leave it out.", "The crystal's structure is within 0.1 Å of space group I4/m.", "r²SCAN binds trivalent Yb too weakly, by about 0.6 eV for each Yb atom beyond its usual error, and divalent YbCl₂ by 0.4, in our tests against measurement. It also puts Yb's filled 4f levels too high, which narrows the gap of a compound of divalent Yb or closes it.", "Beside the open 4f shell of trivalent Ce, Eu or Yb, the gap in r²SCAN usually opens at the 4f levels, and was 4 to 8 times too narrow in our tests on five oxides."], "caution": "Some of these results are doubtful; see the notes after them.", "structure": {"cell": {"a": 6.012, "b": 6.015, "c": 6.043, "alpha": 60.21, "beta": 60.31, "gamma": 90}, "sites": [["Ba", "2i", 0.2494, 0.75, 0.5001], ["Pb", "1a", 0, 0, 0], ["Yb", "1e", 0.5, 0.5, 0], ["O", "2i", 0.2148, 0.2897, 0.9995], ["O", "2i", 0.2435, 0.252, 0.5031], ["O", "2i", 0.2933, 0.7891, 0.9923]], "relaxed_in": "r²SCAN", "starting_structure": "a guess, made by putting other elements into another crystal's structure, and relaxing or resizing it with learned potentials"}, "values": {"magnetic_order": "antiferromagnetic", "kind_of_order_is_decided_in_this_method": false, "net_moment_μB_per_formula_unit": 0.0, "site_moments_μB": {"Yb": [1.11, -1.11], "O1": [0.12, -0.12], "O2": [0.07, -0.07], "O3": [0.1, -0.1]}, "with_spin_orbit": {"sizes_of_spin_moments_μB": {"Yb": 1.03}}, "without_it_on_the_same_k_points": {"sizes_of_spin_moments_μB": {"Yb": 1.11}}, "list_of_orders_from_another_structure_or_filling": [{"order": "the ground state's order (spins opposed in 1/3 of the Yb–Yb pairs at 6.02 Å)", "energy_meV_per_magnetic_atom": -57}, {"order": "spins opposed in half of the Yb–Yb pairs at 6.02 Å", "energy_meV_per_magnetic_atom": -46}, {"order": "spins opposed in 2/3 of the Yb–Yb pairs at 6.02 Å", "energy_meV_per_magnetic_atom": -39}, {"order": "spins opposed in all of the Yb–Yb pairs at 6.02 Å", "energy_meV_per_magnetic_atom": -4.7}, {"order": "parallel spins", "energy_meV_per_magnetic_atom": 0}]}, "ground_state": {"method": "r²SCAN", "program": "dft", "energy_above_hull_meV_per_atom": 19}, "notes_on_the_results": {"notes": ["By their coarse meshes of k-points, the list's energies can be several meV off.", "The crystal's relaxation began in space group R-3 with 10 atoms in the primitive cell, and didn't keep that symmetry.", "The magnetic order is undecided, since the states that were compared may fill their orbitals differently. The values are for the one that ends lowest. Spins are opposed in half of the Yb–Yb pairs at 6.01 Å and in half at 6.05 Å. The spins form alternating (101) layers, 4.9 Å apart. With its spins parallel, the net moment is 2.00 μB per formula unit, which counts the spin outside the spheres too.", "This is the lowest state found from eight collinear starts. The list's distances and energies, per Yb, are from rougher runs with fewer k-points, on the structure to which parallel spins first relaxed. With the two compared states relaxed and with the full k-points, this state lies 13.5 meV per Yb below parallel spins. The list leaves out the state without moments, which lies at +418.", "In our runs on such 4f spins, the parallel order and the best opposed one mostly lie within a few meV, so a difference this large probably comes from another filling of the 4f orbitals. So the order is in doubt.", "The starting structure's symmetry leaves electrons in a partly filled degenerate level, which this order's lower symmetry splits. Parallel spins weren't found with the same distortion, so the small difference between the two may hold more than a coupling of the spins.", "Spin–orbit coupling, which the search of orders leaves out, splits an f shell's levels by itself, so the real crystal may gain nothing by distorting.", "The list is from before parallel spins gained 69 meV per Yb, so its differences hold much of that gain, and aren't couplings of the spins."]}}